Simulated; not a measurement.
{"formula": "MgCu2Au2", "space_group": "C2/m", "property": "Mössbauer parameters", "of": {"nucleus": "197Au"}, "method": {"name": "r²SCAN", "program": "our DFT code", "known_error": "Those of linear gold(I) were 11 to 38% too small, and those of square-planar gold(III) up to 1.9 mm/s off, most of all where the measured one is near zero."}, "notes": ["Spin–orbit coupling is left out, which can move the gradients at and beside Au. In our tests it moved some heavy elements' by next to nothing, and Bi's in Bi₂Se₃ by over half.", "The line was fitted to shifts from −1.47 to +2.45 mm/s, so one outside that range may be further off."], "structure": {"cell": {"a": 8.643, "b": 3.965, "c": 6.119, "beta": 134.12}, "sites": [["Mg", "2a", 0, 0, 0], ["Cu", "4i", 0.4042, 0, 0.5943], ["Au", "4i", 0.2092, 0, 0.7926]], "relaxed_in": "r²SCAN", "starting_structure": "a calculated one from the Alexandria database"}, "values": {"sites": {"Au": {"isomer_shift_mm_per_s": null, "quadrupole_splitting_mm_per_s": -0.82, "Vzz_1e21_V_per_m2": -7.47, "asymmetry": 0.47, "Vzz_axis": "at 57° to its shortest bond (to Cu)"}}}, "ground_state": {"method": "r²SCAN", "program": "our DFT code", "energy_above_hull_meV_per_atom": 59, "magnetic_order": "none"}, "repeats": [{"of": "a Mössbauer calculation", "report": ["Where the record gives no value, any figure that this repeat has for it isn't a value either.", "Mössbauer parameters of ¹⁹⁷Au, by VASP in r²SCAN, for the crystal at rest and without moments. Every atom is held where it was in our DFT code's calculation of the quadrupole splitting.", "Au: quadrupole splitting −0.81 mm/s, from Vzz = −7.37 at 57° to its shortest bond (to Cu) and η = 0.47.", "The isomer shift isn't repeated, since VASP gives no density at a nucleus.", "Vzz is in 10²¹ V/m², and the splitting is for Q = +547 mb.", "Spin–orbit coupling is left out, which can move the gradients at and beside Au.", "The number of sites follows from the structure, which the repeat holds, so it isn't checked.", "In our repeats of about 150 crystals, VASP's gradients of over 10²¹ V/m² at Os to Hg differed in size from those of our DFT code by a median 19%, and were the larger four times in five."]}], "notes_on_the_results": {"notes": ["The parameters are for atoms at rest. Velocities are for the γ ray of 77.3 keV. The splitting has the sign of eQVzz, for the ground level's tabulated quadrupole moment Q of +547 mb (Stone, IAEA, INDC(NDS)-0833, 2021).", "At Au the isomer shift comes out as +2.75 mm/s.", "By Löwdin's projections in our DFT code, Au's d orbitals hold 9.78 electrons, and dxy + dx²−y² − (dxz + dyz)/2 − dz² is +0.01, with z along the axis of Vzz. These counts move charge from anions to cations, so they compare only between sites with like neighbours, and to about 0.03 electron. A positive imbalance makes Vzz more positive, but uneven p orbitals, which aren't counted, often outweigh it.", "The isomer shift is against a source in Pt, from the density at the nucleus by a straight line that is fitted to the measured shifts of 12 sites. It misses those by nearly a fifth of their range, so the shift isn't given as a value."]}, "run_times": {"this_property": ["Our DFT code, r²SCAN single point with electric field gradients (5 atoms, 5,324 k-points): 45 s on 16 vCPUs (Intel Xeon).", "Our DFT code, r²SCAN single point with electric field gradients on a coarser k-mesh as a check (5 atoms, 2,592 k-points): 23 s on 4 vCPUs (Intel Xeon).", "Our DFT code, r²SCAN single point (5 atoms, 1,215 k-points): 31 s on 4 vCPUs (AMD EPYC).", "Together these used 16 vCPU-minutes."]}}